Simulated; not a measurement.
{"formula": "CuCN2", "space_group": "Cmcm", "property": "orbital make-up of the electronic states", "method": {"name": "r²SCAN, with Löwdin's projections of the states", "program": "our DFT code", "known_error": "In our tests on 61 crystals, our DFT code and VASP agreed within 0.05 eV on a centre and 1 point on a share nine times in ten, but another choice of orbitals often changes a share by 10 to 60% of itself, and typically moves a centre by 0.1 eV, or by 0.3 for an early metal's d and 0.7 for a metal's p."}, "notes": ["Our DFT code projects the states on free atoms' orbitals, made orthogonal by Löwdin's method, and our own script averages over energy, so counts and shares are approximate.", "A shell's centre is the mean energy of the middle 80% of its filled states, over all its element's atoms, and its marks are the means around their 10% and 90% points. Its count includes its share of the bonds, so a formally empty shell has one too.", "What a shell has below the lowest energy that is counted, as in the 2s bands of N, O and F, is left out, so its count can be short.", "Energies are from the valence-band top, and states are counted down to −12 eV. A shell may have gaps between its marks, so its centre is a mean and needn't be a level. Weight in a distant band can pull a mark far out, and the centre too.", "The shares of the highest filled and the lowest empty state are means over any states that are degenerate with them. Those within 0.3 eV can differ, since a flatter band nearby can outweigh that state.", "The rest of the states lies in shells that aren't named, such as most elements' outer s, or in no orbital, as between the atoms. Most metals' empty p shells aren't projected on, so their neighbours' counts and shares take in part of that weight.", "The remaining notes are on the crystal's structure and ground state.", "A non-collinear magnetic order, of which none was calculated, may be lower.", "r²SCAN can choose the wrong magnetic order, or give one to a crystal that really has none."], "caution": "The crystal's structure or ground state is in some doubt; see the notes after the results.", "structure": {"cell": {"a": 2.971, "b": 6.276, "c": 9.409}, "sites": [["Cu", "4a", 0, 0, 0], ["C", "4c", 0, 0.3942, 0.25], ["N", "8f", 0, 0.3868, 0.1198]], "relaxed_in": "r²SCAN", "starting_structure": "a measured one from the Crystallography Open Database"}, "values": {"filled_shells": {"Cu 3d": {"electrons_per_atom": 9.4, "centre_eV": -2.62, "lower_mark_eV": -5.2, "upper_mark_eV": -1.3}, "C 2p": {"electrons_per_atom": 1.9, "centre_eV": -5.87, "lower_mark_eV": -7.5, "upper_mark_eV": -2.7}, "N 2p": {"electrons_per_atom": 4.0, "centre_eV": -4.96, "lower_mark_eV": -8.3, "upper_mark_eV": -1.0}}, "shares_within_0.3_eV_of_the_valence_band_top_percent": {"N 2p": 66, "Cu 3d": 28, "C 2p": 4, "the rest": 2}, "shares_within_0.3_eV_of_the_conduction_band_bottom_percent": {"Cu 3d": 52, "N 2p": 33, "C 2p": 6, "the rest": 9}, "shares_of_the_highest_filled_state_percent": {"N 2p": 71, "Cu 3d": 22, "C 2p": 5, "the rest": 1}, "shares_of_the_lowest_empty_state_percent": {"Cu 3d": 53, "N 2p": 30, "C 2p": 7, "the rest": 9}}, "ground_state": {"method": "r²SCAN", "program": "our DFT code", "energy_above_hull_meV_per_atom": 303, "magnetic_order": "antiferromagnetic"}, "notes_on_the_results": {"notes": ["The remaining notes are on the crystal's structure and ground state.", "Without a U, the gap in r²SCAN of a compound with moments on an open d shell can be several times too narrow."]}, "run_times": {"this_property": ["Our DFT code, r²SCAN single point with density of states (16 atoms, 150 k-points, 1,026-point k-mesh for the density of states, spin-polarised): 26 s on 16 vCPUs (AMD EPYC)."]}}